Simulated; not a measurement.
{"formula": "W6Mo5Cr", "space_group": "P-1", "property": "orbital make-up of the electronic states", "method": {"name": "r²SCAN, with Löwdin's projections of the states", "program": "our DFT code", "known_error": "In our tests on 61 crystals, our DFT code and VASP agreed within 0.05 eV on a centre and 1 point on a share nine times in ten, but another choice of orbitals often changes a share by 10 to 60% of itself, and typically moves a centre by 0.1 eV, or by 0.3 for an early metal's d and 0.7 for a metal's p."}, "notes": ["Our DFT code projects the states on free atoms' orbitals, made orthogonal by Löwdin's method, and our own script averages over energy, so counts and shares are approximate.", "A shell's centre is the mean energy of the middle 80% of its filled states, over all its element's atoms, and its marks are the means around their 10% and 90% points. Its count includes its share of the bonds, so a formally empty shell has one too.", "Energies are from the Fermi level, and states are counted down to −17 eV. A shell may have gaps between its marks, so its centre is a mean and needn't be a level. Weight in a distant band can pull a mark far out, and the centre too.", "Densities of states are of both spins, and are converged to about 5%, except beside narrow peaks and in dips. Those at the Fermi level are averaged over about 0.1 eV, so beside a steep edge they take in its tail.", "The rest of the states lies in shells that aren't named, such as most elements' outer s, or in no orbital, as between the atoms. Most metals' empty p shells aren't projected on, so their neighbours' counts and shares take in part of that weight.", "These states are calculated without spin–orbit coupling, which would split W 5d.", "The remaining notes are on the crystal's structure and ground state.", "r²SCAN puts the magnetic metals Cr, Fe and Co too low in energy beside many of their compounds, so one that has been made can seem unstable, most of all where that element is among its competing phases."], "structure": {"cell": {"a": 5.202, "b": 5.443, "c": 6.839, "alpha": 82.48, "beta": 78.12, "gamma": 79.89}, "sites": [["W", "2i", 0.1653, 0.5827, 0.3301], ["W", "2i", 0.1658, 0.0844, 0.3317], ["W", "2i", 0.4977, 0.2522, 0.0001], ["Mo", "1a", 0, 0, 0], ["Mo", "2i", 0.331, 0.6652, 0.6695], ["Mo", "2i", 0.3321, 0.1677, 0.6682], ["Cr", "1c", 0, 0.5, 0]], "relaxed_in": "r²SCAN", "starting_structure": "a calculated one from the Alexandria database"}, "values": {"filled_shells": {"W 5d": {"electrons_per_atom": 4.9, "centre_eV": -3.14, "lower_mark_eV": -5.2, "upper_mark_eV": -1.3}, "Mo 4d": {"electrons_per_atom": 5.2, "centre_eV": -3.06, "lower_mark_eV": -5.1, "upper_mark_eV": -1.2}, "Cr 3d": {"electrons_per_atom": 5.1, "centre_eV": -2.15, "lower_mark_eV": -4.2, "upper_mark_eV": -0.7}}, "states_at_the_fermi_level_per_eV_per_atom": 0.49, "mean_states_per_eV_per_atom_in_ranges_from_the_fermi_level": {"−1.5 to 0 eV": 0.56, "−0.3 to 0 eV": 0.48, "0 to 0.3 eV": 0.57, "0 to 1.5 eV": 0.9}, "shares_at_the_fermi_level_percent": {"Mo 4d": 37, "W 5d": 36, "Cr 3d": 15, "the rest": 13}, "states_at_the_fermi_level_per_eV_per_atom_of_its_element": {"W 5d": 0.35, "Mo 4d": 0.43, "Cr 3d": 0.88}}, "ground_state": {"method": "r²SCAN", "program": "our DFT code", "energy_above_hull_meV_per_atom": 57, "magnetic_order": "none"}, "notes_on_the_results": {"notes": ["Within 1.5 eV of the Fermi level the density of states, per eV and atom and averaged over about 0.1 eV, is highest (1.21) at the lower end of that range. Within 1.5 eV of the Fermi level it is lowest (0.37) at −0.60 eV."]}, "run_times": {"this_property": ["Our DFT code, r²SCAN single point with density of states (12 atoms, 294 k-points, 1,690-point k-mesh for the density of states): 86 s on 16 vCPUs (AMD EPYC)."]}}